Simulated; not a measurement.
{"formula": "PbI2", "space_group": "P3m1", "property": "band gap", "method": {"name": "HSE06, without phonons or spin–orbit coupling, but for the values that name the coupling", "program": "dft", "known_error": "In our tests on ten halides of Tl or Pb, HSE06 without spin–orbit coupling missed the measured gap by 0.3 eV on average, either way."}, "notes": ["The change that spin–orbit coupling makes to the gap is from HSE06 made self-consistent with it.", "In our tests on five halides of Tl or Pb, HSE06's gap with the coupling was 0.4 to 1.0 eV narrower than the measured one."], "values": {"band_gap_eV": 2.94, "gap_type": "direct", "valence_top_at": "A", "conduction_bottom_at": "A", "least_direct_gap_eV": 2.94, "band_gap_with_spin_orbit_eV": 2.05, "least_direct_gap_with_spin_orbit_eV": 2.05}, "measured": ["Measured on PbI2 (2H, P-3m1): band gap 2.53 eV.", "Measured on PbI2 (hexagonal, P-3m1): band gap 2.3 eV (300 K, direct).", "Measured on PbI2 (P-3m1): band gap 2.55 eV.", "Measured on PbI2 (P-3m1): band gap 2.32 eV (298 K, direct).", "Measured on PbI2 (P-3m1): band gap 2.34 eV (298 K).", "Measured on PbI2 (P-3m1): band gap 2.4 eV."], "structure": {"cell": {"a": 4.56, "c": 21.182}, "sites": [["Pb", "1a", 0, 0, 0], ["Pb", "1a", 0, 0, 0.3329], ["Pb", "1b", "1/3", "2/3", 0.6665], ["I", "1a", 0, 0, 0.5776], ["I", "1b", "1/3", "2/3", 0.244], ["I", "1b", "1/3", "2/3", 0.9112], ["I", "1c", "2/3", "1/3", 0.0888], ["I", "1c", "2/3", "1/3", 0.4217], ["I", "1c", "2/3", "1/3", 0.7553]], "relaxed_in": "r²SCAN+rVV10", "starting_structure": "a measured one from the Crystallography Open Database"}, "ground_state": {"method": "r²SCAN+rVV10", "program": "dft", "energy_above_hull_meV_per_atom": 0, "band_gap_eV": 2.59, "band_gap_with_spin_orbit_eV": 1.73, "magnetic_order": "none"}, "run_times": {"this_property": ["HSE06 single point with band energies, 2 runs (9 atoms): 12 s (16 k-points, bands at 1 k-point) and 39 s (36 k-points, bands at 3 k-points) on 16 vCPUs (AMD EPYC).", "HSE06+SOC single point with band energies (9 atoms, 16 k-points, bands at 1 k-point): 57 s on 32 vCPUs (AMD EPYC).", "Together these used 44 vCPU-minutes."]}}